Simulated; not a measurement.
{"formula": "Ca5Cu2Cd", "space_group": "I4/mcm", "property": "electric field gradients and quadrupole couplings", "method": {"name": "r²SCAN", "program": "dft", "known_error": "In our tests on 74 crystals, 83 quadrupole couplings of various elements lay typically 10% from the measured ones, and within 25% four times in five, though small ones can be far off."}, "notes": ["The gradients are for atoms at rest. Vzz is the tensor's principal value of largest size. A coupling is the size of eQVzz/h, for the isotope's tabulated quadrupole moment Q (Stone, IAEA, INDC(NDS)-0833, 2021). A site's number counts its element's sites in the structure's order."], "caution": "Some of these results are doubtful; see the notes after them.", "values": {"sites": {"Ca1": {"Vzz_1e21_V_per_m2": 0.63, "asymmetry": 0.0, "isotope": "43Ca", "quadrupole_coupling_size_MHz": 0.622, "highest_NQR_line_MHz": 0.133}, "Ca2": {"Vzz_1e21_V_per_m2": 0.77, "asymmetry": 0.37, "isotope": "43Ca", "quadrupole_coupling_size_MHz": 0.757, "highest_NQR_line_MHz": 0.16}, "Cu": {"Vzz_1e21_V_per_m2": -2.49, "asymmetry": 0.33, "Vzz_axis": "at right angles to c (towards a neighbouring Cu)", "isotope": "63Cu", "quadrupole_coupling_size_MHz": 13.2, "highest_NQR_line_MHz": 6.73}, "Cd": {"Vzz_1e21_V_per_m2": -2.99, "asymmetry": 0.0}}}, "structure": {"cell": {"a": 7.893, "c": 14.735}, "sites": [["Ca", "4c", 0, 0, 0], ["Ca", "16l", 0.1696, 0.6696, 0.1394], ["Cu", "8h", 0.3895, 0.8895, 0], ["Cd", "4a", 0, 0, 0.25]], "relaxed_in": "r²SCAN", "starting_structure": "a calculated one from the Materials Project"}, "ground_state": {"method": "r²SCAN", "program": "dft", "energy_above_hull_meV_per_atom": 0, "magnetic_order": "none"}, "notes_on_the_results": {"notes": ["By Löwdin's projections, Cu's d orbitals hold 9.79 electrons, and dxy + dx²−y² − (dxz + dyz)/2 − dz² is 0.00, with z along the axis of Vzz. These counts move charge from anions to cations, so they compare only between sites with like neighbours, and to about 0.03 electron. A positive imbalance makes Vzz more positive, but uneven p orbitals, which aren't counted, often outweigh it.", "At Ca1, Ca2 and Cd, a coarser mesh of k-points may change the gradient by up to a quarter, or by 0.04 × 10²¹ V/m² where it is small."]}, "run_times": {"this_property": ["r²SCAN single point with electric field gradients (16 atoms, 432 k-points): 19 s on 16 vCPUs (AMD EPYC).", "r²SCAN single point with electric field gradients (16 atoms, 200 k-points): 31 s on 4 vCPUs (AMD EPYC).", "r²SCAN single point (16 atoms, 200 k-points): 50 s on 4 vCPUs (AMD EPYC).", "Together these used 10 vCPU-minutes."]}}